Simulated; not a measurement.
{"material": "amorphous BaO on GaP", "family": "amorphous insulators on silicon, germanium and other cubic channels", "design": {"channel": "GaP", "host": "Ba", "guest": null, "share": 0.5, "nitrogen": 0}, "what": "one periodic stack of amorphous BaO and GaP(001), with two interfaces", "formula": "Ba51Ga48O63P40", "method": "A stack is periodic, with two abrupt interfaces on GaP(001), and has no native oxide, interlayer, hydrogen or fixed charge. Both of the channel's faces end in Ga. The insulator has just enough extra anions to take the electrons of the faces' cut bonds. The insulator was melted and quenched between the faces by the learned potential PET-MAD, with every mass set to 25 u, under restraints that keep the channel whole, its back bonds free of anions, the anions apart and the film unpolarised. Then r²SCAN relaxed it for up to about eight steps at one k-point, with the channel's inner planes held, and lined up the two sides by the potentials at their atoms. The insulator's edges are medians over 6 cells of the glass alone, which PET-MAD quenched and r²SCAN relaxed. They are from PBE0 with 1/ε∞ of exact exchange, in one snapshot of PET-MAD's zero-point and 300 K vibrations. The channel's edges are HSE06's at r²SCAN's lattice, with the valence edge raised as spin–orbit coupling raises r²SCAN's. The code is our DFT code, but for the channel's lattice and spin–orbit shift and the glass's ε∞, which are VASP's.", "check_against_measurements": {"summary": "This method failed its check, against internal photoemission from one group on 12 channels and photoemission from seven groups on silicon. Between channels, a change in the insulator's conduction edge over the channel's valence edge was 0.68 eV off (root mean square), where 0.5 was allowed and predicting no change gives 0.70. A change of insulator was 0.69 eV off for electrons, against 0.64, and 0.87 for holes, against 0.92. Without silica, both were about twice as far off as predicting no change. Against internal photoemission, the conduction edges of insulators other than silica lay 0.5 eV too low on silicon, on average, and 0.5 eV too high on germanium. Barriers for holes were 0.7 eV too high on average, and Al₂O₃'s and HfO₂'s on silicon 0.9 to 2.3 eV too high. Nine of the alloy channels weren't compared, SiGe among them. The channel's gap, which the barrier for electrons subtracts, is unchecked, as are the density, the permittivity and the bonds.", "properties": {}}, "caveats": ["The potential feels no long-range field, and it sets where the ions near the interface end up, and so the interface's dipole. Melting eight pairs again in r²SCAN moved their mean barriers by up to 0.7 eV, and the standard errors leave that out.", "A stack has a gap if r²SCAN gives it over 0.3 eV at its one k-point. The others are averaged in, and the mean is unsound if they are the majority.", "By our own rule, a cell is partly crystallised if its cations' strongest Bragg peak is over half a perfect crystal's. Glassy ones have 0.15 to 0.4 of it, and some lie between.", "The hybrid's gaps of these glasses can miss those of real films by about 2 eV either way. Silica's is 9.9 eV against a measured 8.9 (Afanas'ev and Stesmans, 2000)."], "this_stack": {"electron_barrier_ev": 0.592, "hole_barrier_ev": 0.867, "r2scan_gap_at_one_k_point_ev": 1.524}, "mean_of_all_stacks": {"electron_barrier_ev": 0.164, "hole_barrier_ev": 1.295, "percent_with_a_gap": 100.0}, "partly_crystallised": false, "strongest_bragg_peak_of_the_cations": 0.308, "mean_atom_of_the_channel_faces": {"bonds_to_insulator_anions": 1.875, "bonds_to_insulator_cations": 0.0, "bonds_along_the_face": 0.0, "share_with_under_four_bonds": 0.125}, "largest_force_left_ev_angstrom": 0.316, "quench_ps": 13.8, "structure_from_learned_potential": {"lattice_angstrom": [[10.9, 0.0, 0.0], [0.0, 10.9, 0.0], [0.0, 0.0, 40.043]], "sites_fractional": [["Ga", 0.9871, 0.9867, 0.3379], ["Ga", 0.209, 0.2061, 0.3425], ["Ga", 0.0036, 0.501, 0.3315], ["Ga", 0.2209, 0.7282, 0.3423], ["Ga", 0.4968, 0.9903, 0.3375], ["Ga", 0.7861, 0.2829, 0.3452], ["Ga", 0.5494, 0.547, 0.3462], ["Ga", 0.7684, 0.7673, 0.3393], ["P", 0.1299, 0.3606, 0.3052], ["P", 0.3698, 0.1229, 0.3081], ["P", 0.1236, 0.8689, 0.3061], ["P", 0.3822, 0.6274, 0.3116], ["P", 0.6316, 0.383, 0.3112], ["P", 0.8698, 0.1297, 0.308], ["P", 0.6292, 0.8768, 0.3056], ["P", 0.8742, 0.6324, 0.3034], ["Ga", 0.9973, 0.2464, 0.2717], ["Ga", 0.2484, 0.9965, 0.2721], ["Ga", 0.0015, 0.7514, 0.2706], ["Ga", 0.2564, 0.4986, 0.274], ["Ga", 0.5025, 0.2553, 0.2742], ["Ga", 0.7511, 0.0061, 0.2719], ["Ga", 0.4979, 0.7485, 0.2728], ["Ga", 0.7489, 0.4999, 0.2723], ["P", 0.125, 0.125, 0.2382], ["P", 0.375, 0.375, 0.2382], ["P", 0.125, 0.625, 0.2382], ["P", 0.375, 0.875, 0.2382], ["P", 0.625, 0.125, 0.2382], ["P", 0.875, 0.375, 0.2382], ["P", 0.625, 0.625, 0.2382], ["P", 0.875, 0.875, 0.2382], ["Ga", 0.0, 0.0, 0.2042], ["Ga", 0.25, 0.25, 0.2042], ["Ga", 0.0, 0.5, 0.2042], ["Ga", 0.25, 0.75, 0.2042], ["Ga", 0.5, 0.0, 0.2042], ["Ga", 0.75, 0.25, 0.2042], ["Ga", 0.5, 0.5, 0.2042], ["Ga", 0.75, 0.75, 0.2042], ["P", 0.125, 0.375, 0.1701], ["P", 0.375, 0.125, 0.1701], ["P", 0.125, 0.875, 0.1701], ["P", 0.375, 0.625, 0.1701], ["P", 0.625, 0.375, 0.1701], ["P", 0.875, 0.125, 0.1701], ["P", 0.625, 0.875, 0.1701], ["P", 0.875, 0.625, 0.1701], ["Ga", 0.0, 0.25, 0.1361], ["Ga", 0.25, 0.0, 0.1361], ["Ga", 0.0, 0.75, 0.1361], ["Ga", 0.25, 0.5, 0.1361], ["Ga", 0.5, 0.25, 0.1361], ["Ga", 0.75, 0.0, 0.1361], ["Ga", 0.5, 0.75, 0.1361], ["Ga", 0.75, 0.5, 0.1361], ["P", 0.125, 0.125, 0.1021], ["P", 0.375, 0.375, 0.1021], ["P", 0.125, 0.625, 0.1021], ["P", 0.375, 0.875, 0.1021], ["P", 0.625, 0.125, 0.1021], ["P", 0.875, 0.375, 0.1021], ["P", 0.625, 0.625, 0.1021], ["P", 0.875, 0.875, 0.1021], ["Ga", 0.9962, 0.0026, 0.0666], ["Ga", 0.2436, 0.2518, 0.0686], ["Ga", 0.0002, 0.5009, 0.068], ["Ga", 0.253, 0.749, 0.0676], ["Ga", 0.5012, 0.9965, 0.0681], ["Ga", 0.7489, 0.252, 0.0684], ["Ga", 0.4983, 0.5037, 0.0697], ["Ga", 0.7499, 0.7574, 0.0665], ["P", 0.1195, 0.3718, 0.0331], ["P", 0.3762, 0.1308, 0.0358], ["P", 0.124, 0.87, 0.0311], ["P", 0.3835, 0.6265, 0.0339], ["P", 0.6222, 0.3813, 0.0371], ["P", 0.8715, 0.1347, 0.0307], ["P", 0.6192, 0.8779, 0.0304], ["P", 0.8865, 0.6354, 0.0337], ["Ga", 0.9674, 0.2923, 0.9958], ["Ga", 0.26, 0.0021, 0.0043], ["Ga", 0.0394, 0.7065, 0.9947], ["Ga", 0.2649, 0.487, 0.0039], ["Ga", 0.4875, 0.2716, 0.0029], ["Ga", 0.7086, 0.0437, 0.9994], ["Ga", 0.5247, 0.7178, 0.9957], ["Ga", 0.7479, 0.5105, 0.0061], ["O", 0.19, 0.0096, 0.6472], ["O", 0.9739, 0.1337, 0.5394], ["Ba", 0.1492, 0.4091, 0.7394], ["O", 0.3536, 0.6089, 0.4568], ["O", 0.0506, 0.4963, 0.4314], ["Ba", 0.3164, 0.4898, 0.8433], ["O", 0.3765, 0.3796, 0.9813], ["Ba", 0.4537, 0.7786, 0.4152], ["Ba", 0.2763, 0.0787, 0.8055], ["O", 0.7764, 0.9784, 0.6952], ["O", 0.2756, 0.0317, 0.5405], ["O", 0.4261, 0.2527, 0.6312], ["O", 0.3833, 0.9309, 0.4577], ["O", 0.3939, 0.2399, 0.4522], ["Ba", 0.8159, 0.9991, 0.4283], ["O", 0.8984, 0.8289, 0.5525], ["O", 0.7514, 0.2416, 0.3888], ["O", 0.8972, 0.4092, 0.3581], ["O", 0.2453, 0.6083, 0.6957], ["Ba", 0.3798, 0.6888, 0.7417], ["Ba", 0.5233, 0.3812, 0.5786], ["O", 0.7953, 0.495, 0.9026], ["Ba", 0.3023, 0.1866, 0.9037], ["O", 0.1632, 0.7351, 0.5319], ["O", 0.3498, 0.9634, 0.8881], ["Ba", 0.2416, 0.0534, 0.4205], ["Ba", 0.1801, 0.2156, 0.5161], ["O", 0.7037, 0.4455, 0.4677], ["Ba", 0.7034, 0.5375, 0.846], ["Ba", 0.603, 0.7259, 0.5944], ["O", 0.2566, 0.2015, 0.7538], ["Ba", 0.6101, 0.0281, 0.7451], ["Ba", 0.0473, 0.5388, 0.6649], ["O", 0.6521, 0.8873, 0.8901], ["O", 0.9224, 0.4014, 0.713], ["Ba", 0.4701, 0.4367, 0.4817], ["O", 0.9618, 0.4429, 0.5211], ["Ba", 0.2748, 0.5007, 0.4015], ["O", 0.565, 0.236, 0.7176], ["O", 0.541, 0.8793, 0.5484], ["Ba", 0.4927, 0.0886, 0.491], ["Ba", 0.6582, 0.122, 0.6494], ["Ba", 0.9153, 0.6368, 0.5881], ["O", 0.6993, 0.532, 0.5632], ["O", 0.6634, 0.6666, 0.3644], ["Ba", 0.7421, 0.2937, 0.9327], ["Ba", 0.018, 0.2864, 0.4044], ["O", 0.719, 0.0743, 0.4805], ["Ba", 0.4466, 0.0456, 0.5883], ["Ba", 0.0155, 0.9083, 0.5001], ["O", 0.3021, 0.5165, 0.7802], ["O", 0.9934, 0.759, 0.9527], ["Ba", 0.7469, 0.0003, 0.5438], ["Ba", 0.1892, 0.2342, 0.6227], ["Ba", 0.8618, 0.2638, 0.4875], ["Ba", 0.7102, 0.4184, 0.7353], ["O", 0.8964, 0.151, 0.6357], ["Ba", 0.5738, 0.1915, 0.8456], ["Ba", 0.5042, 0.2377, 0.3959], ["Ba", 0.4129, 0.4542, 0.6698], ["Ba", 0.8839, 0.2923, 0.5811], ["Ba", 0.948, 0.9105, 0.653], ["Ba", 0.0223, 0.7154, 0.4072], ["Ba", 0.5287, 0.9938, 0.9349], ["O", 0.8137, 0.7269, 0.6394], ["O", 0.4966, 0.0335, 0.8045], ["Ba", 0.1098, 0.9177, 0.5772], ["O", 0.0936, 0.0924, 0.3615], ["O", 0.2503, 0.7784, 0.3853], ["O", 0.0606, 0.4335, 0.6089], ["O", 0.5044, 0.6015, 0.8659], ["Ba", 0.4631, 0.5047, 0.9255], ["O", 0.5552, 0.5714, 0.7162], ["Ba", 0.9708, 0.1939, 0.692], ["O", 0.2373, 0.5391, 0.9038], ["O", 0.466, 0.7634, 0.9549], ["Ba", 0.229, 0.5645, 0.58], ["O", 0.636, 0.3679, 0.8079], ["O", 0.1813, 0.3156, 0.6803], ["O", 0.6483, 0.1791, 0.5784], ["O", 0.9066, 0.8032, 0.4552], ["O", 0.7626, 0.9814, 0.9595], ["O", 0.1165, 0.7348, 0.6191], ["O", 0.52, 0.2616, 0.9077], ["O", 0.5993, 0.1654, 0.9818], ["Ba", 0.495, 0.8439, 0.8512], ["Ba", 0.1377, 0.5474, 0.4917], ["Ba", 0.2542, 0.7781, 0.9275], ["Ba", 0.9908, 0.0053, 0.9592], ["O", 0.2594, 0.2676, 0.3825], ["O", 0.1603, 0.595, 0.9802], ["O", 0.0223, 0.1171, 0.4503], ["O", 0.4234, 0.5905, 0.6168], ["O", 0.2463, 0.0021, 0.9603], ["Ba", 0.7959, 0.5976, 0.5083], ["Ba", 0.4453, 0.3367, 0.7706], ["Ba", 0.3086, 0.7994, 0.654], ["O", 0.0036, 0.2417, 0.9531], ["Ba", 0.0297, 0.4927, 0.93], ["O", 0.3415, 0.2522, 0.8413], ["O", 0.4482, 0.9081, 0.7164], ["O", 0.1149, 0.5973, 0.3548], ["O", 0.4914, 0.9976, 0.3815], ["Ba", 0.3403, 0.1177, 0.6956], ["O", 0.8521, 0.4101, 0.9817], ["Ba", 0.6462, 0.7843, 0.6821], ["O", 0.8817, 0.8727, 0.362], ["Ba", 0.3686, 0.8046, 0.5111], ["Ba", 0.7462, 0.492, 0.4092], ["Ba", 0.7515, 0.7409, 0.9302], ["O", 0.3265, 0.3984, 0.5346], ["O", 0.5361, 0.9108, 0.6347], ["O", 0.6441, 0.6056, 0.9797], ["O", 0.512, 0.4806, 0.3871]]}, "structure_after_r2scan": {"lattice_angstrom": [[10.9, 0.0, 0.0], [0.0, 10.9, 0.0], [0.0, 0.0, 40.043]], "sites_fractional": [["Ga", 0.9902, 0.988, 0.3375], ["Ga", 0.2142, 0.2038, 0.3435], ["Ga", 0.0035, 0.5023, 0.3337], ["Ga", 0.227, 0.731, 0.3406], ["Ga", 0.5081, 0.9949, 0.3396], ["Ga", 0.791, 0.2809, 0.3454], ["Ga", 0.554, 0.5483, 0.3471], ["Ga", 0.7722, 0.7673, 0.3386], ["P", 0.1316, 0.3622, 0.3066], ["P", 0.3728, 0.1196, 0.3089], ["P", 0.125, 0.87, 0.3052], ["P", 0.3849, 0.6254, 0.3105], ["P", 0.6337, 0.3827, 0.3119], ["P", 0.8732, 0.1305, 0.307], ["P", 0.631, 0.8774, 0.3053], ["P", 0.8769, 0.6305, 0.3032], ["Ga", 0.0004, 0.249, 0.272], ["Ga", 0.2504, 0.9975, 0.2723], ["Ga", 0.0021, 0.7514, 0.2705], ["Ga", 0.2568, 0.4985, 0.2745], ["Ga", 0.5032, 0.2553, 0.2752], ["Ga", 0.7521, 0.0069, 0.2719], ["Ga", 0.4984, 0.7491, 0.2729], ["Ga", 0.7491, 0.4993, 0.2727], ["P", 0.125, 0.125, 0.2382], ["P", 0.375, 0.375, 0.2382], ["P", 0.125, 0.625, 0.2382], ["P", 0.375, 0.875, 0.2382], ["P", 0.625, 0.125, 0.2382], ["P", 0.875, 0.375, 0.2382], ["P", 0.625, 0.625, 0.2382], ["P", 0.875, 0.875, 0.2382], ["Ga", 0.0, 0.0, 0.2042], ["Ga", 0.25, 0.25, 0.2042], ["Ga", 0.0, 0.5, 0.2042], ["Ga", 0.25, 0.75, 0.2042], ["Ga", 0.5, 0.0, 0.2042], ["Ga", 0.75, 0.25, 0.2042], ["Ga", 0.5, 0.5, 0.2042], ["Ga", 0.75, 0.75, 0.2042], ["P", 0.125, 0.375, 0.1701], ["P", 0.375, 0.125, 0.1701], ["P", 0.125, 0.875, 0.1701], ["P", 0.375, 0.625, 0.1701], ["P", 0.625, 0.375, 0.1701], ["P", 0.875, 0.125, 0.1701], ["P", 0.625, 0.875, 0.1701], ["P", 0.875, 0.625, 0.1701], ["Ga", 0.0, 0.25, 0.1361], ["Ga", 0.25, 0.0, 0.1361], ["Ga", 0.0, 0.75, 0.1361], ["Ga", 0.25, 0.5, 0.1361], ["Ga", 0.5, 0.25, 0.1361], ["Ga", 0.75, 0.0, 0.1361], ["Ga", 0.5, 0.75, 0.1361], ["Ga", 0.75, 0.5, 0.1361], ["P", 0.125, 0.125, 0.1021], ["P", 0.375, 0.375, 0.1021], ["P", 0.125, 0.625, 0.1021], ["P", 0.375, 0.875, 0.1021], ["P", 0.625, 0.125, 0.1021], ["P", 0.875, 0.375, 0.1021], ["P", 0.625, 0.625, 0.1021], ["P", 0.875, 0.875, 0.1021], ["Ga", 0.9976, 0.0008, 0.0664], ["Ga", 0.2441, 0.2506, 0.0686], ["Ga", 0.001, 0.5002, 0.0679], ["Ga", 0.2541, 0.748, 0.0675], ["Ga", 0.5019, 0.9952, 0.0679], ["Ga", 0.7499, 0.2505, 0.0684], ["Ga", 0.4997, 0.5019, 0.0696], ["Ga", 0.7509, 0.7564, 0.0664], ["P", 0.1198, 0.3697, 0.0331], ["P", 0.3763, 0.1293, 0.0359], ["P", 0.1257, 0.8679, 0.0309], ["P", 0.3838, 0.6237, 0.034], ["P", 0.6228, 0.3784, 0.0369], ["P", 0.8716, 0.1321, 0.031], ["P", 0.6193, 0.8748, 0.0303], ["P", 0.8875, 0.6345, 0.0335], ["Ga", 0.9675, 0.288, 0.9958], ["Ga", 0.2614, 0.0005, 0.0036], ["Ga", 0.0426, 0.7043, 0.9943], ["Ga", 0.2663, 0.4834, 0.0035], ["Ga", 0.4881, 0.2675, 0.0024], ["Ga", 0.7102, 0.0399, 0.9992], ["Ga", 0.5251, 0.7128, 0.9954], ["Ga", 0.7496, 0.5076, 0.006], ["O", 0.1347, 0.0053, 0.6611], ["O", 0.9476, 0.0965, 0.5391], ["Ba", 0.1242, 0.3842, 0.743], ["O", 0.335, 0.5962, 0.4528], ["O", 0.0314, 0.4972, 0.4274], ["Ba", 0.309, 0.4821, 0.8433], ["O", 0.3777, 0.3762, 0.981], ["Ba", 0.46, 0.7553, 0.415], ["Ba", 0.2755, 0.0642, 0.8089], ["O", 0.75, 0.9742, 0.6946], ["O", 0.2603, 0.0085, 0.5362], ["O", 0.3974, 0.2285, 0.6307], ["O", 0.3971, 0.9164, 0.4558], ["O", 0.4092, 0.2227, 0.4521], ["Ba", 0.76, 0.9769, 0.4176], ["O", 0.8654, 0.7855, 0.5474], ["O", 0.7664, 0.213, 0.3869], ["O", 0.8955, 0.4091, 0.3592], ["O", 0.2218, 0.6034, 0.6942], ["Ba", 0.3525, 0.6803, 0.7411], ["Ba", 0.4914, 0.3592, 0.5782], ["O", 0.8, 0.4888, 0.9024], ["Ba", 0.3052, 0.1754, 0.9056], ["O", 0.1266, 0.7275, 0.5187], ["O", 0.3507, 0.9523, 0.8876], ["Ba", 0.2616, 0.0564, 0.422], ["Ba", 0.1527, 0.1929, 0.5153], ["O", 0.6984, 0.43, 0.4651], ["Ba", 0.7023, 0.5253, 0.8449], ["Ba", 0.5625, 0.7013, 0.5943], ["O", 0.2457, 0.1878, 0.7583], ["Ba", 0.599, 0.0269, 0.7456], ["Ba", 0.0311, 0.5073, 0.6676], ["O", 0.6586, 0.8692, 0.8904], ["O", 0.9055, 0.3832, 0.7147], ["Ba", 0.4597, 0.4267, 0.4806], ["O", 0.9522, 0.406, 0.5205], ["Ba", 0.2655, 0.4912, 0.3982], ["O", 0.545, 0.2296, 0.7159], ["O", 0.5179, 0.8593, 0.5473], ["Ba", 0.4968, 0.0684, 0.4926], ["Ba", 0.6194, 0.1165, 0.65], ["Ba", 0.8807, 0.6175, 0.5938], ["O", 0.6844, 0.4954, 0.5657], ["O", 0.6655, 0.6697, 0.3637], ["Ba", 0.7399, 0.2877, 0.9336], ["Ba", 0.0079, 0.2667, 0.4056], ["O", 0.7265, 0.0337, 0.4791], ["Ba", 0.4184, 0.0233, 0.5861], ["Ba", 0.9551, 0.897, 0.4897], ["O", 0.2781, 0.5066, 0.7807], ["O", 0.9972, 0.7565, 0.9524], ["Ba", 0.7279, 0.9706, 0.5474], ["Ba", 0.1621, 0.21, 0.6265], ["Ba", 0.8458, 0.237, 0.486], ["Ba", 0.6913, 0.4113, 0.7338], ["O", 0.8572, 0.1432, 0.6354], ["Ba", 0.5691, 0.1925, 0.8451], ["Ba", 0.5263, 0.2545, 0.3984], ["Ba", 0.3852, 0.4378, 0.6701], ["Ba", 0.8566, 0.2738, 0.58], ["Ba", 0.9102, 0.9062, 0.6485], ["Ba", 0.048, 0.7288, 0.4091], ["Ba", 0.5352, 0.982, 0.9339], ["O", 0.7622, 0.7278, 0.6358], ["O", 0.4967, 0.0256, 0.8072], ["Ba", 0.0766, 0.8847, 0.5652], ["O", 0.0956, 0.0928, 0.3613], ["O", 0.2684, 0.7873, 0.3818], ["O", 0.0377, 0.4107, 0.6095], ["O", 0.5037, 0.5886, 0.8647], ["Ba", 0.4617, 0.5009, 0.9245], ["O", 0.5263, 0.5615, 0.7157], ["Ba", 0.9395, 0.1675, 0.6918], ["O", 0.2372, 0.5392, 0.904], ["O", 0.464, 0.7569, 0.9549], ["Ba", 0.1947, 0.5389, 0.578], ["O", 0.6296, 0.3651, 0.805], ["O", 0.1631, 0.3091, 0.6826], ["O", 0.6167, 0.1551, 0.5763], ["O", 0.8598, 0.7758, 0.4413], ["O", 0.765, 0.9789, 0.9594], ["O", 0.0855, 0.7283, 0.614], ["O", 0.5235, 0.2526, 0.9086], ["O", 0.5995, 0.1599, 0.9818], ["Ba", 0.4991, 0.8337, 0.8507], ["Ba", 0.125, 0.5231, 0.4892], ["Ba", 0.2527, 0.7729, 0.9272], ["Ba", 0.9914, 0.0014, 0.9587], ["O", 0.2692, 0.2614, 0.3832], ["O", 0.1616, 0.5915, 0.9801], ["O", 0.0412, 0.1171, 0.455], ["O", 0.3868, 0.5548, 0.6135], ["O", 0.2483, 0.0022, 0.9598], ["Ba", 0.7878, 0.5674, 0.5136], ["Ba", 0.4292, 0.3328, 0.7697], ["Ba", 0.2599, 0.7913, 0.653], ["O", 0.0051, 0.2377, 0.9532], ["Ba", 0.0315, 0.4839, 0.9302], ["O", 0.3375, 0.2448, 0.8433], ["O", 0.4351, 0.9027, 0.7201], ["O", 0.1122, 0.6087, 0.355], ["O", 0.527, 0.0042, 0.3831], ["Ba", 0.3113, 0.0982, 0.6999], ["O", 0.8542, 0.4072, 0.9818], ["Ba", 0.6063, 0.7796, 0.6821], ["O", 0.885, 0.8744, 0.3606], ["Ba", 0.3437, 0.7933, 0.5076], ["Ba", 0.7829, 0.5349, 0.4158], ["Ba", 0.7588, 0.7264, 0.93], ["O", 0.3065, 0.3947, 0.5303], ["O", 0.4817, 0.8828, 0.6338], ["O", 0.6445, 0.6011, 0.9797], ["O", 0.5044, 0.4909, 0.3874]]}, "definitions": "The barrier for holes is the channel's valence edge less the insulator's, and that for electrons is the insulator's conduction edge less the channel's. By our own rule, the glass's valence edge passes over one filled level for every 20 anions, which in oxides usually puts it 0.2 to 0.7 eV under the highest, and with nitrogen can put it further. Its conduction edge passes over up to as many empty levels that are spread over fewer than ten atoms.", "run_times": ["r²SCAN and HSE06 on the channel's crystal in our DFT code (8 atoms): 15 s on 16 vCPUs (AMD EPYC).", "melt, quench and vibrations of the glass with PET-MAD, 6 runs (88 atoms): 935 to 1,506 s each on 4 vCPUs (AMD EPYC).", "r²SCAN relaxation of the glass in our DFT code, 6 runs (88 atoms): 201 to 2,735 s each on 16 vCPUs (AMD EPYC, Intel Xeon).", "levels of the glass in our DFT code, once with HSE06 and twice with dielectric-dependent PBE0, 6 runs (88 atoms): 299 to 526 s each on 16 vCPUs (AMD EPYC, Intel Xeon).", "melt and quench of the insulator on the channel with PET-MAD, 10 runs (202 atoms): 414 to 1,475 s each on 16 vCPUs (AMD EPYC, Intel Xeon).", "r²SCAN relaxation of the stack in our DFT code, 10 runs (202 atoms): 231 to 744 s each on 16 vCPUs (AMD EPYC, Intel Xeon)."]}